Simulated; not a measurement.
{"series": "HfS₂ on one layer, parallel, on a common lattice", "what_changes": "the lower layer", "about": "These values are gathered from the members' own records, and the series may have further members that aren't given here. A pair of members is compared in the methods that have both. The methods disagree on it if two put it in opposite orders, each by more than any stated margin, and it's otherwise too close to tell if one is within that margin. Signs are counted likewise. A percentage is null where the mean size is within the margin. Agreement between methods doesn't show that they're right.", "quantities": [{"quantity": "the size of the change in the potential's step between the two hollow stackings, in mV", "methods_and_checks": ["Plane-wave PAW DFT in VASP, for free-standing layers with static nuclei, each in its method's own structure. Any values in HSE06 or the RPA are instead single points on the r²SCAN+rVV10 structures. Each layer's type of structure is assumed, and it may never have been made in that form. r²SCAN+rVV10's steps are 10% off measured ones in bilayers and 20% in thicker stacks, for BN and dichalcogenides. It puts MoS₂'s above those of WS₂, MoSe₂ and WSe₂, where the one study of all four puts it lowest. Barriers, binding energies and gaps weren't checked against measurements, and the one wall's width that was is 51% too large. "], "members": [{"member": "GaS", "r²SCAN+rVV10": 48.9, "LDA": 98.3, "HSE06-D3(BJ)": 35.8}, {"member": "H-MoTe₂", "note": "In r²SCAN+rVV10, rev-vdW-DF2, rev-vdW-DF2 with spin–orbit coupling, optB86b-vdW and LDA a gap is under 0.15 eV, or closed. So small a gap is rough, since the k-mesh and the smearing can move it by a few hundredths of an eV or more. Its own record lists a doubt.", "HSE06-D3(BJ)": 106.5}, {"member": "ZrS₂", "r²SCAN+rVV10": 13.8, "LDA": 25.9, "HSE06-D3(BJ)": 11.1}]}, {"quantity": "the barrier to sliding out of the lower hollow, in meV per cell"}, {"quantity": "the binding energy, in meV/Å²"}, {"quantity": "the spacing in the lower hollow, in Å", "methods_and_checks": ["Plane-wave PAW DFT in VASP, for free-standing layers with static nuclei, each in its method's own structure. Any values in HSE06 or the RPA are instead single points on the r²SCAN+rVV10 structures. Each layer's type of structure is assumed, and it may never have been made in that form. r²SCAN+rVV10's steps are 10% off measured ones in bilayers and 20% in thicker stacks, for BN and dichalcogenides. It puts MoS₂'s above those of WS₂, MoSe₂ and WSe₂, where the one study of all four puts it lowest. Barriers, binding energies and gaps weren't checked against measurements, and the one wall's width that was is 51% too large. "], "members": [{"member": "GaS", "r²SCAN+rVV10": 3.109, "LDA": 2.909}, {"member": "H-MoTe₂", "note": "In r²SCAN+rVV10, rev-vdW-DF2, rev-vdW-DF2 with spin–orbit coupling, optB86b-vdW and LDA a gap is under 0.15 eV, or closed. So small a gap is rough, since the k-mesh and the smearing can move it by a few hundredths of an eV or more. Its own record lists a doubt.", "r²SCAN+rVV10": 3.277, "LDA": 3.006}, {"member": "HfS₂", "r²SCAN+rVV10": 3.025, "LDA": 2.792}, {"member": "ZrS₂", "r²SCAN+rVV10": 3.01, "LDA": 2.771}], "agreement": {"margin": 0.005, "all methods": {"on_each_member's_sign": {"agree": 4, "disagree": 0}, "on_each_pair's_order": {"agree": 6, "disagree": 0}}, "LDA against r²SCAN+rVV10": {"on_each_member's_sign": {"agree": 4, "disagree": 0}, "on_each_pair's_order": {"agree": 6, "disagree": 0}, "mean_difference": -0.236, "mean_absolute_difference_as_percent_of_the_mean_size": 7.6, "mean_absolute_difference_in_changes_between_members_as_percent_of_their_mean_size": 24.7}}}, {"quantity": "the gap in the hollow that is lower in r²SCAN+rVV10, in eV", "methods_and_checks": ["Plane-wave PAW DFT in VASP, for free-standing layers with static nuclei, each in its method's own structure. Any values in HSE06 or the RPA are instead single points on the r²SCAN+rVV10 structures. Each layer's type of structure is assumed, and it may never have been made in that form. r²SCAN+rVV10's steps are 10% off measured ones in bilayers and 20% in thicker stacks, for BN and dichalcogenides. It puts MoS₂'s above those of WS₂, MoSe₂ and WSe₂, where the one study of all four puts it lowest. Barriers, binding energies and gaps weren't checked against measurements, and the one wall's width that was is 51% too large. "], "members": [{"member": "GaS", "r²SCAN+rVV10": 1.201, "LDA": 0.793, "HSE06": 1.672}, {"member": "H-MoTe₂", "note": "In r²SCAN+rVV10, rev-vdW-DF2, rev-vdW-DF2 with spin–orbit coupling, optB86b-vdW and LDA a gap is under 0.15 eV, or closed. So small a gap is rough, since the k-mesh and the smearing can move it by a few hundredths of an eV or more. Its own record lists a doubt.", "r²SCAN+rVV10": 0.042, "LDA": -0.028, "HSE06": 0.301}, {"member": "HfS₂", "r²SCAN+rVV10": 1.55, "LDA": 0.877, "HSE06": 2.031}, {"member": "ZrS₂", "r²SCAN+rVV10": 1.425, "LDA": 0.826, "HSE06": 1.908}], "agreement": {"margin": 0.02, "all methods": {"on_each_member's_sign": {"agree": 3, "disagree": 1}, "on_each_pair's_order": {"agree": 5, "disagree": 0, "too_close_to_tell": 1}}, "LDA against r²SCAN+rVV10": {"on_each_member's_sign": {"agree": 3, "disagree": 1}, "on_each_pair's_order": {"agree": 6, "disagree": 0}, "mean_difference": -0.438, "mean_absolute_difference_as_percent_of_the_mean_size": 41.5, "mean_absolute_difference_in_changes_between_members_as_percent_of_their_mean_size": 42.1}, "HSE06 against r²SCAN+rVV10": {"on_each_member's_sign": {"agree": 4, "disagree": 0}, "on_each_pair's_order": {"agree": 6, "disagree": 0}, "mean_difference": 0.423, "mean_absolute_difference_as_percent_of_the_mean_size": 40.2, "mean_absolute_difference_in_changes_between_members_as_percent_of_their_mean_size": 14.4}}}]}